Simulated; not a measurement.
{"formula": "NaLi2RuF6", "space_group": "R3", "property": "refractive index and optical absorption", "method": {"name": "r²SCAN by independent particles, moved to HSE06's gap, without excitons, local fields, phonons or spin–orbit coupling", "program": "dft", "known_error": "We have no test on magnets, and in our tests on 54 other crystals with direct gaps over 1.2 eV, it missed the refractive index measured below the gap by 3% on average."}, "notes": ["The onsets share the error of HSE06's gap. In our one test on a magnet of a 4d or 5d metal HSE06's gap was about 2 eV wider than the measured one, and in 44 magnetic insulators of 3d metals it missed by 0.7 eV on average.", "Coordinates of k are in the reciprocal axes of the conventional cell.", "The remaining notes are on the crystal's structure and ground state.", "r²SCAN can choose the wrong magnetic order, or give one to a crystal that really has none."], "caution": "Some of these results are doubtful; see the notes after them.", "structure": {"cell": {"a": 5.216, "c": 14.4}, "sites": [["Na", "3a", 0, 0, 0], ["Li", "3a", 0, 0, 0.204], ["Li", "3a", 0, 0, 0.7227], ["Ru", "3a", 0, 0, 0.5103], ["F", "9b", 0.0016, 0.3326, 0.1049], ["F", "9b", 0.0461, 0.6941, 0.2614]], "relaxed_in": "r²SCAN", "starting_structure": "a calculated one from the Alexandria database"}, "values": {"refractive_index_at_long_wavelengths": 1.51, "electronic_permittivity": 2.28, "refractive_index_at_589_nm": 1.52, "refractive_index_at_589_nm_by_polarisation": {"across c": 1.53, "along c": 1.51}, "birefringence_at_long_wavelengths": 0.013, "birefringence_at_589_nm": 0.013, "abbe_number": 47, "onset_of_direct_absorption_at_1_per_μm_eV": 2.83, "onset_above_band_gap_eV": 0.01, "onset_of_direct_absorption_at_10_per_μm_eV": 7.0, "direct_absorption_at_589_nm_per_μm": 0, "efficiency_of_an_ideal_solar_cell_0.5_μm_thick_by_direct_absorption_percent": 0.9}, "ground_state": {"method": "r²SCAN", "program": "dft", "energy_above_hull_meV_per_atom": 58, "magnetic_order": "ferromagnetic", "kind_of_order_is_decided_in_this_method": false}, "notes_on_the_results": {"notes": ["Every transition is moved up by 1.90 eV, which makes the least direct gap 2.83 eV, as in HSE06. That is also its band gap, to within 0.02 eV.", "The transition across r²SCAN's least direct gap, at a point near k = (0, 0, 1), is forbidden or nearly so: its Kane energy 2|p|²/m is under 0.01 eV. No transition at that point up to 3.0 eV higher has a mean Kane energy of 1 eV.", "The polarisations' onsets lie close together: their spread, from where one reaches 1 per μm to where all do, is 0.01 eV.", "Up to 10 eV, the mean ε₂, smoothed by 0.1 eV, has peaks of 0.87 at 7.4 eV and 3.9 at 9.7 eV.", "Sunlight (AM1.5G) offers 3.0 mA/cm² above the band gap of 2.81 eV, of which a film 500 nm thick on a mirror, with no reflection at its front, absorbs 0.4. With only the radiative loss of a perfect absorber with that gap, a film's efficiency would be 0.9%. That is as uncertain as the absorption near the edge.", "The shift exceeds the gap that it corrects, so the strength of the absorption near the edge is uncertain. Where that absorption is strong, the index is uncertain too, even at long wavelengths. In a magnet one shift for all transitions is crude, and those within an ion's own shell, which colour many such crystals, are missing.", "The remaining notes are on the crystal's structure and ground state.", "The magnetic order is undecided, since the lowest states are too close to rank with confidence.", "Without a U, the gap in r²SCAN of a compound with moments on an open d shell can be several times too narrow.", "The ground state leaves out spin–orbit coupling, which is strong on Ru, and can change or remove the moments, and with them the order and any gap."]}, "run_times": {"this_property": ["HSE06 single point with band energies (10 atoms, 4×4×4 k-mesh, bands at 1 k-point, spin-polarised): 15 s on 16 vCPUs (Intel Xeon).", "r²SCAN single point with independent-particle optics (10 atoms, 392 k-points, 69 bands, k·p interpolation between the k-points, spin-polarised): 56 s on 16 vCPUs (Intel Xeon).", "r²SCAN single point with independent-particle optics (10 atoms, 392 k-points, 1 k-point for the optics, 18 empty bands, spin-polarised): 23 s on 16 vCPUs (Intel Xeon).", "Together these used 25 vCPU-minutes."]}}